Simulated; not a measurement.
{"film": "amorphous In–Ga–Zn oxide (In:Ga:Zn = 1:3:2)", "defect": "an added water molecule", "series": "Water molecules in amorphous In–Ga–Zn oxide (In:Ga:Zn = 1:3:2), from site to site", "method": "Plane-wave PAW DFT in our DFT code, at the one k-point (¼, ¼, ¼) and at the film's own fixed lattice. r²SCAN found the structures, with the middle of a smooth cutoff at 330 eV in the searches and then at 540 eV. HSE06, DD-PBE0 and HISS are single points at those structures, at 510 eV. DD-PBE0 has 1/ε∞ = 0.294 of exact exchange, by the film's calculated ε∞, and HISS is a double range-separated hybrid. An even number of electrons was relaxed without spin, and then tested for a lower magnetic state in r²SCAN, but not in the hybrids. \"HSE06, relaxed\" is no single point, but has each structure converged again in HSE06. At each charge DFT relaxed starting structures about the site. Where a first round of those gave a form of the wanted sort, with an even number of electrons, a learned potential proposed more. The lowest form of that sort was taken, which needn't be the lowest in the cell. Where hops were searched, it then settled, step by step, into any lower minimum that it reaches with its charge kept, either over less than 0.2 eV or, if that minimum is no hop away, by a way no higher than its lowest hop. The film wasn't annealed about it. Only the neutral molecule was searched, whole or split into two hydroxyls. For those, each H in turn was also tried on every O within 6 Å of the chosen one, so they needn't be neighbours. The first starts lay within about 3.5 Å of the chosen O, and were followed wherever they relaxed to. No dispersion correction was added, which would lower a molecule's energy in the film. Its turning and rattling are treated as harmonic vibrations, which is crude in a wide void. A formation energy counts from the free molecule at rest. The edges are from a 2×2×2 mesh through Γ. Electrons that spread over more than a quarter of the atoms are the band's, and give no value. Atoms' charges and spins, lengths and harmonic wavenumbers are r²SCAN's, the last with all but the defect's own atoms held. A free energy adds the ideal gases, those atoms' modes and an O₂'s spin states, less the chosen O's three modes for each O of the film that those atoms include or replace, and no other change in the film's vibrations or edges. To see whether the glass itself had relaxed, each of r²SCAN's forms was undone and relaxed, which can miss a gain. A form one hop away wasn't, and may include one. It's the end of a hop that was recorded, and others may end lower. In, Ga and Zn count as bonded to O, F or N within 2.65, 2.35 and 2.5 Å, and to Cl within 0.35 more. Two anions are bonded within 2.1 Å, or 2.3 with Cl. A metal's count of O leaves out an added O₂. Its bond to O is broken or made if it passes that length by 0.15 Å on both sides. Coordinates are in Å from the middle of the defect's anions, or from the O that has most of a lone hole, as are a form's distances to the chosen site and to other forms. The film's change leaves out any atom that is added or taken out, with its bonds.", "film's_making": "The film is modelled by 8 cubic, periodic and stoichiometric cells of 168 atoms, with no surface and no hydrogen of their own. A learned potential cooled each from a melt, at 10 K/ps from 1,900 to 700 K, at no pressure. r²SCAN relaxed the cells to zero pressure, though a cube keeps a shear stress of about 1 GPa, and aged them: it put a vacancy (neutral, and +2) or a proton at each O, or a hydride beside each metal atom, relaxed, undid that and relaxed again, and kept any form that was over 0.04 eV lower with no O–O or metal–metal bond. A wider search can still find lower ones. A sputtered or ALD film isn't made so, and its structure may differ.", "known_errors": "At 30 sites of ten such defects in three compositions, r²SCAN's search was repeated with up to twice the starts and other random shakes. Of their 55 forms, 51 kept their energy within 0.05 eV. The other four differed by 0.3 to 0.5 eV (20 to 35% of r²SCAN's mean gap), two each way, so a search can miss a lower form. In cells four times as large, relaxed again in r²SCAN at the lower cutoff and with no new search, 55 formation energies moved by 0.13 eV, and 39 levels by 0.12 (root mean squares; both about 9% of that gap). Those of charged added O, of two holes and of two trapped electrons moved by up to 0.5. At the same structures, 16 r²SCAN levels differed in VASP by 0.04 eV, and 47 formation energies by 0.08 (root mean squares; 3 and 6% of that gap).", "lab_check": "No energy or level of this defect in an amorphous film was compared with a measurement, so those and their trends with composition are unchecked. In crystals, the enthalpies of making Zn(OH)₂, GaOOH and In(OH)₃ from their metals' oxides and water vapour were compared with measured ones, at 298 K and with r²SCAN's harmonic modes. HSE06's were 20% off (0.14 eV for each H₂O; a root mean square), within our bar of 0.2 eV, DD-PBE0's 19%, HISS's 18% and r²SCAN's 6%. HSE06's changes between metals were off by 97% of the measured changes (0.2 eV), which misses our bar of 50%, mostly as it binds GaOOH's water too weakly. The other hybrids' were about as far off, and r²SCAN's by 25%.", "cell": {"atoms": "In12 Ga36 Zn24 O96", "side_Å": 12.92, "film's_density_g/cm³": 5.48}, "site": "cell 4, site 124, an O that was chosen beside its cell's widest void", "cell's_gap_eV": {"r²SCAN": 1.77, "HSE06": 2.94, "DD-PBE0": 4.08, "HISS": 3.84, "HSE06, relaxed": 2.99}, "charges": [{"charge": "0", "starting_structures": "171", "it_is": "two hydroxyls", "its_anions": [{"atom": "O", "its_metals_(and_how_many_O_each_has)": "Ga at 1.94 Å (4 O), In at 2.32 Å (5 O)", "Bader_charge_e": -1.28}, {"atom": "O", "its_metals_(and_how_many_O_each_has)": "Ga at 1.89 Å (4 O), In at 2.17 Å (6 O)", "Bader_charge_e": -1.3}], "hydrogen": [{"nearest_O_Å": 0.979, "next_O_Å": 1.88, "between_those_O_Å": 2.71, "nearest_O's_metals": "Ga at 1.94 Å (4 O), In at 2.32 Å (5 O)", "other_H_Å": 2.486, "Bader_charge_e": 0.62}, {"nearest_O_Å": 0.986, "next_O_Å": 1.76, "between_those_O_Å": 2.65, "nearest_O's_metals": "Ga at 1.89 Å (4 O), In at 2.17 Å (6 O)", "other_H_Å": 2.486, "Bader_charge_e": 0.62}], "from_the_chosen_site_Å": 5.08, "film's_change": {"furthest_move": "O by 1.18 Å", "move_over_0.5_Å": "2 O, 2 Zn and 1 Ga", "bonds_broken": "1 In–O, 1 Ga–O and 1 Zn–O", "bonds_made": "2 In–O and 2 Zn–O"}, "atoms_within_3.5_Å_xyz": "H 0.07 -0.63 -0.05; O 1.01 -0.90 -0.08; O -1.01 0.90 0.08; H -1.10 1.31 0.97; Ga 1.90 0.71 0.51; O -0.31 -0.46 2.50; Ga -2.69 0.11 -0.23; O 1.22 2.42 0.36; In -0.33 2.45 -1.27; O -2.19 -0.88 -1.62; Zn 0.88 -1.95 2.28; In 1.19 -2.21 -1.99; O 1.30 1.70 -2.51; O 2.23 0.56 2.39; O -0.03 -1.19 -3.27", "its_own_atoms'_wavenumbers_cm⁻¹": [3518, 3326, 1118, 1026, 834, 730, 543, 433, 383, 340, 267, 207], "formation_energy_eV": {"r²SCAN": -0.79, "HSE06": -0.44, "DD-PBE0": -0.5, "HISS": -0.61, "HSE06, relaxed": -0.43}, "to_add_for_a_free_energy_eV": {"against": "0.01 bar of H₂O", "100 °C": 0.86}, "lowest_form_of_the_other_sort": {"it_is": "a whole molecule", "its_anions": [{"atom": "O", "its_metals_(and_how_many_O_each_has)": "Zn at 2.17 Å (4 O)", "Bader_charge_e": -1.25}], "hydrogen": [{"nearest_O_Å": 0.979, "next_O_Å": 1.89, "between_those_O_Å": 2.83, "nearest_O's_metals": "Zn at 2.17 Å (4 O)", "other_H_Å": 1.596, "Bader_charge_e": 0.62}, {"nearest_O_Å": 0.984, "next_O_Å": 1.81, "between_those_O_Å": 2.72, "nearest_O's_metals": "Zn at 2.17 Å (4 O)", "other_H_Å": 1.596, "Bader_charge_e": 0.63}], "from_the_chosen_site_Å": 3.02, "film's_change": {"furthest_move": "Zn by 0.68 Å", "move_over_0.5_Å": "1 Zn", "bonds_broken": "1 Zn–O"}, "its_own_atoms'_wavenumbers_cm⁻¹": [3461, 3358, 1582, 873, 809, 594, 269, 220, 212], "formation_energy_eV": {"r²SCAN": -0.63, "HSE06": -0.26, "DD-PBE0": -0.29, "HISS": -0.36, "HSE06, relaxed": -0.26}, "to_add_for_a_free_energy_eV": {"against": "0.01 bar of H₂O", "100 °C": 0.85}}}], "two_hydroxyls_over_the_whole_molecule_eV": {"r²SCAN": -0.16, "HSE06": -0.17, "DD-PBE0": -0.21, "HISS": -0.25, "HSE06, relaxed": -0.17}, "note_on_the_runs": "A run of rough relaxations has up to four, with the time of all and the steps of the longest.", "run_times": ["rough r²SCAN relaxations of a search, in our DFT code, 46 runs (168 to 171 atoms): 81 to 2,131 s each on 4 vCPUs (AMD EPYC, Intel Xeon).", "relaxations with a learned potential, and not DFT (171 atoms): 6 s on one shared H100.", "r²SCAN relaxation and single point, in our DFT code, 2 runs (171 atoms): 445 to 634 s each on 8 vCPUs (Intel Xeon).", "single points in HSE06, DD-PBE0, HISS, with the search for lower states, in our DFT code, 2 runs (171 atoms): 52 to 68 s each on one H100.", "HSE06 relaxation and single point, in our DFT code, 2 runs (171 atoms): 27 to 33 s each on one H100.", "r²SCAN force constants by finite differences, in our DFT code, 3 runs (168 to 171 atoms): 603 to 1,535 s each on 8 vCPUs (AMD EPYC, Intel Xeon).", "the molecule H₂O in each method, with its modes, in our DFT code (3 atoms): 141 s on 8 vCPUs (AMD EPYC).", "rough r²SCAN relaxations of a search, in our DFT code (168 atoms): 7 s on one H200.", "r²SCAN relaxation and single point, in our DFT code (168 atoms): 17 s on one H200.", "single points in HSE06, DD-PBE0, HISS, with the search for lower states, in our DFT code (168 atoms): 49 s on one H200.", "HSE06 relaxation and single point, in our DFT code (168 atoms): 21 s on one H200.", "single points in r²SCAN, HSE06, DD-PBE0, HISS, with the search for lower states, in our DFT code (168 atoms): 129 s on one H200.", "single points in HSE06, with the search for lower states, in our DFT code (168 atoms): 38 s on one H200."]}